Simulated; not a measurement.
{"formula": "Sb2Se3", "space_group": "Pnma", "property": "relaxed structure and ground state", "method": {"name": "revPBE+D3", "program": "dft", "in_general": "The crystal is relaxed with density functional theory in a plane-wave PAW code, using revPBE+D3, with spin. That is revPBE, a GGA functional, with the D3(BJ) correction for dispersion forces. DFT starts from a learned potential's guess (PET-MAD or PET-OMat) where that lies near the starting structure, and from the starting structure too where the guess goes far. A few collinear magnetic orders are tried wherever a moment survives, and the relaxation keeps the starting symmetry unless such an order lowers it. All this is at 0 K, for perfectly ordered crystals, without zero-point energy, spin–orbit coupling or a Hubbard U."}, "structure": {"cell": {"a": 11.403, "b": 3.966, "c": 11.247}, "sites": [["Sb", "4c", 0.0123, 0.25, 0.1704], ["Sb", "4c", 0.3447, 0.25, 0.9587], ["Se", "4c", 0.058, 0.25, 0.6326], ["Se", "4c", 0.2182, 0.25, 0.2979], ["Se", "4c", 0.3713, 0.25, 0.5551]], "relaxed_in": "revPBE+D3", "starting_structure": "a measured one from the Crystallography Open Database", "before_relaxation": {"space_group": "Pnma", "cell": {"a": 11.68, "b": 3.98, "c": 11.58}, "sites": [["Sb", "4c", 0.0305, 0.25, 0.172], ["Sb", "4c", 0.3522, 0.25, 0.9603], ["Se", "4c", 0.0534, 0.25, 0.6268], ["Se", "4c", 0.2132, 0.25, 0.3065], ["Se", "4c", 0.3698, 0.25, 0.5566]]}}, "values": {"volume_Å3_per_atom": 25.43, "density_g_per_cm3": 6.27, "formation_energy_eV_per_atom": -0.271, "band_gap_eV": 0.71, "least_direct_gap_eV": 0.81, "magnetic_order": "none"}, "measured": ["Measured at an unlisted temperature: a = 11.680 Å, b = 3.980 Å and c = 11.580 Å (Zeitschrift für anorganische und allgemeine Chemie 263, 280, 1953; COD 1537807). The relaxed volume is 5.5% smaller. In the measured cell, the relaxed fractional coordinates put every atom within 0.22 Å of its measured place."], "notes_on_the_results": {"notes": ["Relaxed Sb₂Se₃: space group Pnma, 20 atoms in the primitive cell, 25.43 Å³ per atom, 6.27 g/cm³", "Neighbours: Sb1 has 7 Se at 2.72 to 3.37 Å. Sb2 has 7 Se at 2.64 to 3.34 Å. Se1 has 5 Sb (1 at 2.64, 2 at 3.00 and 2 at 3.08 Å). Se2 has 4 Sb (1 at 2.75, 2 at 2.78 and 1 at 3.37 Å). Se3 has 5 Sb (2 at 2.72, 1 at 3.00 and 2 at 3.34 Å). The shortest Sb–Sb distance is 3.97 Å.", "The strongest bonds, judged by their lengths, form layers, and the shortest contact between those is Sb–Se at 3.34 Å.", "Formation energy: −0.271 eV per atom, from rhombohedral Sb (space group R-3m) and trigonal Se (space group P3_121).", "Magnetism: no moments survive from a start with parallel spins.", "Band gap (revPBE+D3): 0.71 eV, indirect, from a point near k = (0, 0, 0.17) to a point near k = (0, 0.11, 0). At their nearest, the two edges' k-points lie 0.20 Å⁻¹ apart. The least direct gap is 0.81 eV, at a point near k = (0, 0, 0.13). Here k is in the reciprocal axes of the conventional cell."]}, "run_times": {"this_calculation": ["revPBE+D3 single point (20 atoms, 20 k-points, spin-polarised): 62 s on 4 vCPUs (Intel Xeon).", "revPBE+D3 relaxation (20 atoms, 20 k-points, 12 steps): 3.7 min on 4 vCPUs (Intel Xeon).", "revPBE+D3 relaxation, 2 runs (20 atoms): 47 s (90 k-points, 2 steps) and 1.9 min (40 k-points, 7 steps) on 16 vCPUs (Intel Xeon).", "revPBE+D3 single point with band energies, 2 runs (20 atoms, 60 k-points): 35 s (bands at 35 k-points) and 52 s (bands at 66 k-points) on 16 vCPUs (Intel Xeon).", "revPBE+D3 single point with band energies, 2 runs (20 atoms, 60 k-points): 38 s (bands at 6 k-points) and 90 s (bands at 17 k-points) on 4 vCPUs (Intel Xeon).", "s-dftd3, D3 dispersion energies at several volumes (20 atoms): 1 s on 4 vCPUs (AMD EPYC).", "Together these used 94 vCPU-minutes."]}}